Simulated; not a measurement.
{"formula": "SrBiS2F", "space_group": "P4/nmm", "property": "point defect", "of": {"defect": "F on S's site", "site": ["S", "2c", 0.25, 0.25, 0.81]}, "method": {"name": "HSE06 supercell at one k-point, with the atoms held where r²SCAN+rVV10 left them after a search in PBEsol, and corrected for its size", "program": "VASP 6.6.1, with our DFT code for the band gap and the permittivities, and pydefect 0.10.1 for the correction", "known_error": "This sort of defect wasn't checked systematically, but donors' levels deeper than 0.1 eV were 0.3 eV from measured ones on average, and anion vacancies' 0.5 eV."}, "notes": ["Only the nearest neighbours are listed, so longer bonds may be left out.", "A shallow level's depth isn't the hybrid's own, since the model takes its mass and permittivity from the study in r²SCAN.", "The remaining notes are on the crystal's structure and ground state.", "The ground state's two gaps alone don't show whether spin–orbit coupling has inverted the bands.", "Without spin–orbit coupling, the gap in r²SCAN+rVV10 of a compound of Pb, Bi or Po can be far wider than the real one, as it is in PbTe and Bi₂Te₃.", "With spin–orbit coupling a gap in r²SCAN+rVV10 is usually too narrow, unless the bands are inverted, so it needn't be nearer the real one than the gap without."], "caution": "Some of these results are doubtful; see the notes after them.", "structure": {"origin_choice": 2, "cell": {"a": 4.03, "c": 13.905}, "sites": [["Sr", "2c", 0.25, 0.25, 0.1031], ["Bi", "2c", 0.25, 0.25, 0.6315], ["S", "2c", 0.25, 0.25, 0.3891], ["S", "2c", 0.25, 0.25, 0.81], ["F", "2a", 0.75, 0.25, 0]], "relaxed_in": "r²SCAN+rVV10", "starting_structure": "a measured one from the Crystallography Open Database"}, "values": {"host_band_gap_eV": 1.22, "stable_charges": [1, 0], "further_charges_may_be_stable": true, "transition_levels": [{"charges": "+1/0", "above_valence_band_eV": 1.22, "below_conduction_band_eV": 0.0, "kind": "shallow donor"}]}, "ground_state": {"method": "r²SCAN+rVV10", "program": "our DFT code", "energy_above_hull_meV_per_atom": 0, "magnetic_order": "none"}, "notes_on_the_results": {"notes": ["By its imaginary polar vibration the perfect crystal would distort at 0 K, and these numbers are for the undistorted form.", "Charges from +1 to −1 were calculated, in a supercell of 80 atoms whose images lie 11.4 Å apart. There, at one mean-value k-point, away from Γ, VASP relaxed eleven defect structures with PBEsol, and then, with r²SCAN+rVV10, the best at each charge that the defect held. A relaxation stops, often at its first step in the second functional, once it is predicted to gain under 4 meV more in the first or 8 meV in the second, and that gain is counted. One that runs out of steps may have up to 50 meV left. The size correction (after Kumagai and Oba) uses a static permittivity taken as 15 to over 200 by axis. In our DFT code's perturbation theory with r²SCAN a polar vibration is imaginary, at 76i cm⁻¹, so the crystal has no static permittivity of its own, and that vibration is taken as real and very soft. Of two sites it is on the one that is lowest at a charge of +1, by 1.07 eV in PBEsol. Its other charges were started only there, and on another site its levels may differ.", "VASP then ran HSE06 on two of the defect's structures and on the perfect cell, with the atoms held. Those are the states that were stable in r²SCAN or might become so, and the hybrid hasn't tested any other charge. The valence-band top is the perfect cell's highest level, moved by r²SCAN's step from its k-point to the true top, and the gap of 1.2 eV is HSE06's by our DFT code. These values leave out spin–orbit coupling, which narrows the ground state's gap by 0.51 eV.", "As the Fermi level rises through the gap, the defect's charge goes from +1 to 0. (+1/0) is shallow: no deeper state of its electron was found, and a hydrogen-like model with a calculated band mass of 0.24 free-electron masses binds it by under 0.01 eV. No negative state was found to be stable in the gap.", "Counting from the valence-band top, the study from r²SCAN+rVV10's energies, in the same gap, has (+1/0) shallow, under 0.01 eV from the conduction-band bottom by a hydrogen-like model.", "At a charge of +1, it has 1 Bi at 2.32 Å and 2 Sr at 2.89 Å, where S had 1 Bi at 2.48 Å and 4 Sr at 3.10 Å (of which 2 Sr are now 3.38 Å away), and lies 0.3 Å off the site.", "In HSE06 some of the charge is in a band at a charge of 0, so that state is left out.", "At a charge of −1 the extra electrons spread widely from each of the search's usual starting structures that settled in PBEsol, whose conduction band lies too low. So three distorted starting structures were relaxed again at a k-point where that band lies 1.14 eV higher. None gave a settled structure with those electrons localised in the gap. A DX centre isn't ruled out.", "These further numbers aren't settled. A state at a charge of 0 isn't counted, since some of the charge is in a band. If it is counted, then by HSE06's own states, at +1 and 0, (+1/0) lies 0.57 eV inside the conduction band. The energy of so spread an electron depends on the cell. At its one k-point, the perfect crystal's lowest empty level lies 0.70 eV above the conduction-band bottom, and the electron gains up to 0.07 eV by exchange with itself."]}, "run_times": {"this_property": ["Our DFT code, r²SCAN single point, 2 runs (10 atoms): 7 s (36 k-points) and 11 s (243 k-points) on 4 vCPUs (AMD EPYC).", "Our DFT code, r²SCAN single point with band energies, 6 runs (10 atoms): from 6 s (36 k-points, bands at 8 k-points) to 10 s (147 k-points, bands at 4 k-points) on 4 vCPUs (AMD EPYC), summing to 48 s.", "Our DFT code, HSE06 single point with band energies (10 atoms, 98 k-points, bands at 1 k-point): 52 s on 16 vCPUs (AMD EPYC).", "Our DFT code, r²SCAN DFPT Γ-point phonons, permittivity and Born charges with their ground state (10 atoms, 128 k-points, 2,000-point k-mesh for the density and further k-points of its own for the field's response): 80 s on 16 vCPUs (AMD EPYC).", "pydefect, finite-size charge corrections, 10 runs: 3 to 4 s each on 4 vCPUs, summing to 34 s.", "Its runs, timed or not, include those on the perfect crystal, and the semilocal search for the defect's structures."]}}